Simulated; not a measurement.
{"formula": "CaCu2S2", "space_group": "I4_1/amd", "property": "elastic stiffness", "method": {"name": "r²SCAN, from the stresses under strains of about 1% with the atoms relaxed, at 0 K", "program": "dft", "known_error": "In our tests of r²SCAN on semiconductors and insulators without moments, the bulk modulus was typically 6% from the measured one (167 crystals), and the shear modulus 4%, mostly too high (57)."}, "notes": ["The constants are the independent ones, in Voigt's notation, with x along a and y in the plane of a and b.", "The first three moduli are a polycrystal's, as Hill's means of Reuss's and Voigt's bounds, and they give the sound speeds and the Debye temperature. The hydrostatic bulk modulus is a single crystal's, in the limit of zero pressure. The minimum conductivity is Cahill's estimate of what vibrations alone would carry in the same solid fully disordered, at high temperature, and isn't the crystal's.", "An elastically stable crystal can still have unstable vibrations.", "The remaining notes are on the crystal's structure and ground state.", "r²SCAN puts Cu's and Ag's filled d levels too high, so such a compound's gap is typically 0.6 to 1.1 eV too narrow, and can close."], "caution": "The crystal's structure or ground state is in some doubt; see the notes after the results.", "structure": {"origin_choice": 2, "cell": {"a": 5.788, "c": 11.76}, "sites": [["Ca", "4a", 0, 0.75, 0.125], ["Cu", "8d", 0, 0, 0.5], ["S", "8e", 0, 0.25, 0.1151]], "relaxed_in": "r²SCAN", "starting_structure": "a calculated one from the Alexandria database"}, "values": {"bulk_modulus_GPa": 50.4, "shear_modulus_GPa": 20.9, "young_modulus_GPa": 55.2, "poisson_ratio": 0.32, "elastically_stable": true, "elastic_constants_GPa": {"C11": 74.7, "C12": 21.5, "C13": 38.9, "C33": 134, "C44": 16.8, "C66": 15.7}, "density_g_per_cm3": 3.9, "hydrostatic_bulk_modulus_GPa": 47.3, "bulk_modulus_bounds_GPa": [47.3, 53.6], "shear_modulus_bounds_GPa": [19.7, 22.2], "universal_anisotropy_index": 0.75, "bulk_over_shear_modulus": 2.41, "young_moduli_along_x_y_z_GPa": [61.8, 61.8, 103], "linear_compressibilities_along_x_y_z_per_TPa": [9.64, 9.64, 1.86], "longitudinal_sound_speed_km_per_s": 4.48, "transverse_sound_speed_km_per_s": 2.32, "mean_sound_speed_km_per_s": 2.59, "debye_temperature_K": 286, "minimum_lattice_thermal_conductivity_W_per_m_K": 0.7}, "ground_state": {"method": "r²SCAN", "program": "dft", "energy_above_hull_meV_per_atom": 69, "magnetic_order": "none"}, "notes_on_the_results": {"notes": ["The remaining notes are on the crystal's structure and ground state.", "Another structure of this formula, a measured one (COD 4001658) in space group P-3m1, lies 52 meV per atom below the crystal."]}, "run_times": {"this_property": ["r²SCAN relaxation in a fixed cell for the elastic constants, 4 runs (10 atoms, 5×5×5 k-mesh, 3 steps): 5 to 8 s each on 16 vCPUs (AMD EPYC), summing to 26 s.", "r²SCAN relaxation in a fixed cell for the elastic constants (10 atoms, 5×5×5 k-mesh, 1 step): 9 s on 4 vCPUs (Intel Xeon).", "Together these used 7.5 vCPU-minutes."]}}